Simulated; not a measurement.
{"what": "One Xe atom of 25 eV hits bare Mo(110), along the normal, as an ion from a plasma would", "aimed_at": "point 1 of an evenly scattered sequence", "series": "Other records change one of the energy, the projectile, the angle, the aim and the surface.", "method": "Born–Oppenheimer dynamics on r²SCAN forces from plane-wave PAW DFT in VASP, at a cutoff of 400 eV, with the PAW files Mo_sv_GW and Xe_GW, the Γ point, Gaussian smearing of 0.2 eV and no dipole correction. Our script moved the atoms by velocity Verlet, with a varying time step. The slab was relaxed in r²SCAN, to forces of 0.03 eV/Å, and starts at rest, with no thermal or zero-point motion. The Xe arrives as a neutral atom with 25 eV far from the surface, and stands for an ion that has been neutralised on its way in. The atoms at the slab's back are on weak springs, with friction and a mass of at least 16 daltons, so that they take up the shock as a deep solid would. Atoms over 5.4 Å to the side of the first contact have a weaker friction, which takes up what would have spread sideways, unless the projectile has touched them or they're off their sites. Spin-polarised states are tried as atoms come loose, but only for H and for those with two or more unpaired electrons when free, and not always for fast ones, which can be taken out from 1 Å beyond a bond's length. If a trial's state is lower, and the atom or group that gains the moment is loose, that gets the difference back as motion, having been pulled back by too high a state. Otherwise the difference is lost. Whatever comes clear of the slab is taken out of the cell, and its energy is corrected for the rest of its way by calculating it and the slab apart. The run ends 60 fs after the last atom had 1 eV or was on its way out, or at a limit of time or steps. It goes on for up to 510 fs after the hardest collision while a halogen, or a projectile heavier than He, is driven in and most of the energy is potential, since it may then rebound. If a bond has changed, an atom other than H is over 2 Å from its place, or the slab has gained or lost an atom, it's then relaxed with its back held, which is a sudden quench.", "surface": "The slab was cut from the bulk crystal, with 5 atomic layers. The lowest 2 are held at the bulk's places. For this impact it was repeated sideways, to 2.17 times the area. The cell is Mo₁₃₀, over 182 Å², and 8.8 Å thick. Here only 26 atoms count as its back, and the rest are free.", "known_errors": "This is one trajectory, and no yield or mean. The first collision changes smoothly with the aim and the energy, but what leaves and what damage stays can change wholly with a shift of a few tenths of an Å, as a real surface's vibrations would bring. The surface is undamaged, where one under a plasma is soon disordered. The electrons stay in their ground state, so an ion's neutralisation energy and any heating of the electrons are left out. The usual cells' sizes and frictions were tested with the learned potential NEP89 and a ZBL repulsion, on 780 impacts of Ar at 25 to 75 eV on 13 surfaces, against cells of about 800 to 1,500 atoms, which for the amorphous ones were wider but no deeper. The projectile's fate was the same in 97%, and the energy that it kept differed by a mean 0.4% of the impact's. Where either cell lost an atom off its top, both lost as many in about 70%. The counts of broken bonds differed by 28% of their mean. In r²SCAN this method passed our check against measured scattering and trapping of noble gases on Pt and W, which doesn't test damage or sputtering. For Xe of 4 to 14 eV on Pt(111), the 89 of 96 trajectories that left at the measured angles lost a mean 47% of their energy, against 53% measured at 800 K (Rettner, Barker and Bethune, Phys. Rev. Lett. 67, 2183 (1991), read off a later replot). Their mean error was 11% of the loss, and 34% of its larger changes, of which 94% had the right sign. That met the mark that we had set beforehand. Of He atoms of 8, 15 and 25 eV on W(100), in a narrower cell of 64 atoms with the c(2×2) reconstruction, 0 of 32, 4 of 32, 9 of 32 weren't reflected, which a thin slab and a short run overstate, against 1%, 6%, 20% measured (van Gorkum and Kornelsen, Radiat. Eff. 52, 25 (1980)). That met the mark that we had set beforehand.", "depths": "Depths count down from the host's top, which is the highest atom of its own elements in the slab at rest, outside any loose molecule, and are negative above that. Bonds are judged by distance.", "first_atoms_near_the_line_of_flight_in_r²SCAN": [{"atom": "Mo", "depth_Å": 0.0, "off_the_line_by_Å": 0.87, "bonded_to": "10 Mo", "its_shortest_bond_Å": 2.64, "Bader_charge_e": -0.06}, {"atom": "Mo", "depth_Å": 2.12, "off_the_line_by_Å": 0.84, "bonded_to": "14 Mo", "its_shortest_bond_Å": 2.64, "Bader_charge_e": 0.06}, {"atom": "Mo", "depth_Å": 4.37, "off_the_line_by_Å": 0.87, "bonded_to": "14 Mo", "its_shortest_bond_Å": 2.72, "Bader_charge_e": 0.02}, {"atom": "Mo", "depth_Å": 6.62, "off_the_line_by_Å": 0.84, "bonded_to": "14 Mo", "its_shortest_bond_Å": 2.64, "Bader_charge_e": 0.05}], "outcome_in_r²SCAN": "The Xe is reflected, and keeps 1.88 eV (7.5% of its energy). Nothing else leaves within 482 fs. No bond is left broken or new.", "the_trajectory_in_r²SCAN": {"fs": 482, "steps": 106, "the_projectile's_greatest_depth_Å": -0.96, "its_closest_approaches_Å": {"Mo": 1.92}, "what_came_clear": [{"what": "Xe", "through": "the top", "clear_after_fs": 422, "kinetic_energy_far_away_eV": 1.88, "degrees_from_the_normal": 13, "turned_by_degrees": 167, "cost_of_the_rest_of_its_way_when_taken_out_eV": 0.04}], "greatest_kinetic_energy_of_one_of_the_slab's_atoms_eV": {"Mo": {"in_the_trajectory": 11.58, "from_a_head-on_collision_of_two_free_atoms": 24.4}}, "where_the_energy_is_at_the_end_eV": {"the_motion_of_all_that_left": 1.89, "the_motion_of_all_that_stayed": 5.27, "potential_energy": 5.55, "taken_up_by_friction": 12.28, "lost_by_the_total's_error": 0.0}, "some_steps": {"columns": ["fs", "the projectile's depth, Å", "its kinetic energy, eV", "its nearest atom, Å", "the slab's kinetic energy, eV", "the potential energy, eV"], "rows": [[1.3, -4.52, 25.05, "Mo 4.60", 0.0, -0.05], [11.6, -3.9, 25.07, "Mo 3.99", 0.0, -0.07], [22.3, -3.25, 25.03, "Mo 3.36", 0.0, -0.03], [33.0, -2.6, 24.57, "Mo 2.74", 0.01, 0.43], [44.0, -1.95, 20.67, "Mo 2.15", 0.19, 4.11], [54.6, -1.46, 9.44, "Mo 1.92", 5.27, 10.35], [60.9, -1.28, 5.55, "Mo 2.07", 10.93, 8.43], [104.4, -0.98, 0.26, "Mo 2.50", 10.43, 14.26], [187.6, -1.76, 1.13, "Mo 3.06", 4.7, 14.19], [271.6, -2.93, 1.63, "Mo 3.30", 7.51, 7.44], [349.6, -4.18, 1.95, "Mo 3.98", 6.12, 6.71], [421.6, -5.36, 1.92, "Mo 4.98", 5.39, 6.34], [463.6, null, null, null, 5.15, 5.92]]}}, "the_hardest_collision": {"about": "The step with the greatest force on the projectile, before anything had left. Its potential energy counts from the slab at rest and the projectile far away, and is a single point in each method on r²SCAN's structures. ", "fs": 54.6, "depth_Å": -1.46, "nearest_atom": "Mo", "distance_Å": 1.92, "r²SCAN_force_eV_per_Å": 34.8, "the_projectile's_kinetic_energy_eV": 9.44, "potential_energy_eV": {"r²SCAN": 10.34, "r²SCAN+rVV10": 10.0, "PBEsol": 9.28, "RPBE": 11.02}, "the_methods'_spread": "1.74 eV, which is 7% of the impact's energy"}, "starting_structure": {"about": "36 atoms at and beneath the first contact, relaxed in r²SCAN. All places are in Cartesian Å, with x and y from the aim, and z from the host's top. The line of flight crosses x = y = 0 at z = 2.00.", "cell": [[8.532, -10.725, 0.0], [13.745, 4.022, 0.0], [0.0, 0.0, 22.8]], "atoms": ["Mo -0.59 -0.64 0.00", "Mo -0.11 2.04 0.00", "Mo 2.26 0.70 0.00", "Mo 1.78 -1.98 0.00", "Mo -2.95 0.70 0.00", "Mo -1.06 -3.32 0.00", "Mo -3.43 -1.98 0.00", "Mo -2.48 3.38 0.00", "Mo 2.73 3.38 0.00", "Mo 4.63 -0.64 0.00", "Mo 0.36 4.72 0.00", "Mo 1.31 -4.66 0.00", "Mo 4.15 -3.32 0.00", "Mo 5.10 2.04 0.00", "Mo -5.33 2.04 0.00", "Mo -5.80 -0.64 0.00", "Mo 0.84 0.03 -2.12", "Mo -1.53 1.37 -2.12", "Mo -2.01 -1.31 -2.12", "Mo 0.36 -2.65 -2.12", "Mo 1.31 2.71 -2.12", "Mo 3.21 -1.31 -2.12", "Mo 3.68 1.37 -2.12", "Mo -1.06 4.05 -2.12", "Mo -4.38 0.03 -2.12", "Mo -2.48 -3.99 -2.12", "Mo -3.90 2.71 -2.12", "Mo 2.73 -3.99 -2.12", "Mo -0.11 -5.33 -2.12", "Mo -0.59 -0.64 -4.37", "Mo -0.11 2.04 -4.37", "Mo 2.26 0.70 -4.37", "Mo 1.78 -1.98 -4.37", "Mo -2.96 0.70 -4.37", "Mo -1.06 -3.32 -4.37", "Mo -3.43 -1.98 -4.37"]}, "run_times": ["r²SCAN relaxation in VASP, 2 runs (130 atoms): 4,029 to 4,378 s each on 32 vCPUs (AMD EPYC).", "single points of a free atom or molecule in VASP, in several spin states (r²SCAN) (1 atoms): 139 s on 16 vCPUs (AMD EPYC).", "a leg of a r²SCAN trajectory in VASP, 3 runs (131 atoms): 2,840 to 12,187 s each on 32 vCPUs (AMD EPYC, Intel Xeon).", "single points in VASP (r²SCAN, r²SCAN+rVV10, PBEsol, RPBE), 2 runs (130 to 131 atoms): 2,035 to 2,795 s each on 32 vCPUs (AMD EPYC, Intel Xeon).", "single points of a free atom or molecule in VASP, in several spin states (r²SCAN, r²SCAN+rVV10, PBEsol, RPBE) (1 atoms): 111 s on 16 vCPUs (AMD EPYC).", "r²SCAN single point in VASP, with Bader's charges by critic2 (130 atoms): 1,314 s on 32 vCPUs (AMD EPYC)."]}